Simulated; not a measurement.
{"formula": "AuSnAs", "space_group": "C2", "property": "surface energy and work function", "of": {"face": "(0 0 1)", "termination": "Sn, with Au at 1.04 Å beneath it as cut"}, "method": {"name": "r²SCAN+rVV10 on a slab", "program": "dft", "known_error": "In our r²SCAN tests, work functions were 0.2 eV too low on average and up to 0.7 (37 faces of 16 crystals), and five elements' mean surface energies within 21% of measurement; compounds' are untested."}, "notes": ["The surface stress is rough: in our test on one face of a metal, it went from 0.8 to 1.9 N/m with the mesh and the thickness.", "The cut breaks 8.0 Au–Sn (2.65 Å) and 4.0 Sn–Sn (2.81 Å) bonds per nm², for the two new faces together.", "The slab is bare and stoichiometric. A learned potential (PET-OMat) chose its cut and starting positions, from which r²SCAN+rVV10 relaxed it. A reconstruction may have been missed, and no other thickness was tried.", "The values leave out spin–orbit coupling."], "caution": "Some of these results are doubtful; see the notes after them.", "values": {"surface_energy_J_per_m2": 1.13, "work_function_eV": 4.35, "tensile_surface_stress_averaged_over_directions_N_per_m": 0.5, "outer_atoms_move_out_from_slab_middle_A": {"Sn": -0.32}}, "structure": {"cell": {"a": 7.598, "b": 6.555, "c": 6.638, "beta": 117.62}, "sites": [["Au", "4c", 0.2458, 0, 0.2641], ["Sn", "4c", 0.2072, 0.3724, 0.087], ["As", "4c", 0.1818, 0.142, 0.5786]], "relaxed_in": "r²SCAN+rVV10", "starting_structure": "a calculated one, made by putting other elements into a structure from the Materials Project or the Crystallography Open Database and relaxing it with the learned potential PET-OMat", "slab": {"atoms": 18, "thickness_A": 17.6, "surface_cell": {"a": 5.02, "b": 5.02, "gamma": 98.4}}}, "ground_state": {"method": "r²SCAN+rVV10", "program": "dft", "energy_above_hull_meV_per_atom": 24, "magnetic_order": "none"}, "notes_on_the_results": {"notes": ["Relaxing moves Sn atoms by up to 1.3 Å, so the values are of a face that has rearranged, and may no longer end as it was cut.", "The remaining notes are on the crystal's structure and ground state.", "The crystal lies 24 meV per atom above another structure of this formula, one from our own calculations in space group P2_13.", "The ground state's bands, in r²SCAN+rVV10, touch or overlap only slightly, and that functional can close a real gap."]}, "run_times": {"this_property": ["The learned potential PET-OMat, first guess at the structure, which DFT may not use (6 atoms): 7 s on 4 vCPUs (AMD EPYC).", "The learned potential PET-OMat, screening and relaxations of candidate slabs, 3 runs (at most 128 atoms): from 56 s (1 face) to 6.0 min (14 faces) on 16 vCPUs (AMD EPYC), summing to 8.2 min.", "r²SCAN+rVV10 relaxation in a fixed cell, 4 runs (cell with vacuum): from 41 s (18 atoms, 64 k-points, 6 steps) to 2.4 min (36 atoms, 24 k-points, 9 steps) on 16 vCPUs (AMD EPYC), summing to 6.0 min.", "r²SCAN+rVV10 single point, 8 runs: from 22 s (6 atoms, 1,452 k-points) to 1.9 min (36 atoms, 54 k-points, cell with vacuum) on 16 vCPUs (AMD EPYC), summing to 7.3 min.", "Together these used 5.8 vCPU-hours.", "These runs were for 4 cuts of its faces together."]}}